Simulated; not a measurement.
{"formula": "Zr3Co2Ge4", "space_group": "C2/m", "property": "relaxed structure and formation energy", "method": {"name": "r²SCAN", "program": "dft", "known_error": "On magnetic metals in our tests, it missed measured formation enthalpies by 0.08 eV per atom and volumes by 2% on average. Its competing phases and elements may have used any of our builds. Put on one zero, their energies agreed within 0.13 meV per atom in nine of ten, but about one magnetic run in fifty ended in another state."}, "notes": ["A learned potential took the relaxation's first steps, and DFT finished it. No distortion of lower symmetry was looked for, except any that an order of spins or orbitals brings, so the crystal may be unstable against one.", "The hull is built from a list of measured and predicted phases of these elements, in the same method. Most of those were relaxed by a learned potential and then loosely by DFT, which in a few left the potential's cell as it was.", "In our tests the cohesive energies of 22 transition metals missed by 0.4 eV per atom on average, and a compound carries its elements' errors in proportion.", "The states at the Fermi level are averaged over about 0.1 eV.", "A label such as Zr1 counts that element's sites, in the structure's order.", "The formation energy is relative to ω-Zr (lower in r²SCAN than its usual form), ferromagnetic fcc Co (lower in r²SCAN than its usual form) and diamond Ge.", "Our list of phases has no other structure of this formula, so none was compared.", "r²SCAN puts the magnetic metals Cr, Fe and Co too low in energy beside many of their compounds, so one that has been made can seem unstable, most of all where that element is among its competing phases. In our tests, the formation energies of CoSb, Co₂P, Zr₂Co, HfCo₂, FeGe, FeSi and Cr₃Si lay about 0.1 to 0.2 eV per atom above measured ones, but those of Pt's alloys with Cr or Fe (CrPt₃, FePt, FePt₃ and Fe₃Pt) lay about as far below.", "r²SCAN can give a metal moments that are too large, or that the real one lacks, and can choose the wrong order."], "structure": {"cell": {"a": 10.056, "b": 4.04, "c": 7.705, "beta": 109.2}, "sites": [["Zr", "2a", 0, 0, 0], ["Zr", "4i", 0.3695, 0, 0.309], ["Co", "4i", 0.3123, 0, 0.6342], ["Ge", "4i", 0.0849, 0, 0.3959], ["Ge", "4i", 0.2943, 0, 0.9258]], "relaxed_in": "r²SCAN", "before_relaxation": {"source": "a calculated one from the Alexandria database", "space_group": "C2/m", "cell": {"a": 10.238, "b": 4.011, "c": 7.738, "beta": 109.38}, "sites": [["Zr", "2a", 0, 0, 0], ["Zr", "4i", 0.3726, 0, 0.3087], ["Co", "4i", 0.3077, 0, 0.6275], ["Ge", "4i", 0.0835, 0, 0.3935], ["Ge", "4i", 0.2948, 0, 0.9228]]}}, "values": {"formation_energy_eV_per_atom": -0.633, "energy_above_hull_meV_per_atom": 30, "cohesive_energy_eV_per_atom": 5.3, "band_gap_eV": 0.0, "states_at_fermi_level_per_eV_per_atom": 0.26, "unenhanced_sommerfeld_coefficient_mJ_per_K2_per_mol_of_atoms": 0.6, "density_g_per_cm3": 7.66, "volume_Å3_per_atom": 16.42, "magnetic_order": "antiferromagnetic", "kind_of_order_is_decided_in_this_method": true, "net_moment_μB_per_formula_unit": 0.0, "dimensions_of_bonding": 3, "is_polar": false, "nearest_neighbours_Å": {"Co–Ge": 2.31, "Zr–Co": 2.75, "Zr–Ge": 2.8}, "neighbours": {"Zr1": "8 Ge (4 at 2.81, 2 at 2.88 and 2 at 3.19 Å), 4 Co at 3.48 Å and 6 Zr (4 at 3.68 and 2 at 3.70 Å)", "Zr2": "4 Co (1 at 2.75, 2 at 2.85 and 1 at 3.08 Å), 8 Ge at 2.80 to 3.15 Å and 4 Zr (1 at 3.24, 2 at 3.68 and 1 at 3.70 Å)", "Co": "4 Ge (1 at 2.31, 2 at 2.32 and 1 at 2.42 Å), 4 Zr (1 at 2.75, 2 at 2.85 and 1 at 3.08 Å) and 2 Co at 2.87 Å", "Ge1": "3 Co (2 at 2.32 and 1 at 2.42 Å), 1 Ge at 2.70 Å and 6 Zr (3 at 2.88, 2 at 2.96 and 1 at 3.15 Å)", "Ge2": "1 Co at 2.31 Å, 2 Ge at 2.62 Å and 6 Zr (5 at 2.80 to 2.85 and 1 at 3.19 Å)"}, "lowest_mixture_of_other_formulas": [{"formula": "ZrCoGe", "space_group": "Pnma", "share_of_atoms": 0.667, "formation_energy_eV_per_atom": -0.682, "structure_is_from": "the Materials Project"}, {"formula": "ZrGe2", "space_group": "Cmcm", "share_of_atoms": 0.333, "formation_energy_eV_per_atom": -0.625, "structure_is_from": "the Materials Project"}], "energy_above_that_mixture_meV_per_atom": 30}, "notes_on_the_results": {"notes": ["It has no gap, as the valence and conduction bands overlap, by at least 0.27 eV."]}, "run_times": {"relaxation_and_ground_state": ["The learned potential PET-OMat, first guess at the structure, which DFT may not use (9 atoms): 9 s on 4 vCPUs (AMD EPYC).", "r²SCAN single point, 2 runs (9 atoms): 13 s (72 k-points, spin-polarised) and 19 s (240 k-points, light settings) on 4 vCPUs.", "r²SCAN single point, 16 runs (spin-polarised): from 6 s (9 atoms, 240 k-points, light settings) to 49 s (18 atoms, 120 k-points, light settings) on 16 vCPUs, summing to 4.5 min.", "r²SCAN relaxation, 2 runs (spin-polarised): 31 s (9 atoms, 288 k-points, 7 steps) and 31 s (18 atoms, 140 k-points, 5 steps) on 16 vCPUs.", "r²SCAN single point with band energies, 3 runs (18 atoms, 288 k-points, spin-polarised): from 34 s (bands at 47 k-points) to 56 s (bands at 234 k-points) on 16 vCPUs (AMD EPYC), summing to 2.1 min.", "Together these used 2.1 vCPU-hours."]}}